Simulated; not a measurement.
{"formula": "TaVSi", "space_group": "P-62m", "property": "electric field gradients and quadrupole couplings", "method": {"name": "r²SCAN", "program": "dft", "known_error": "In our tests on 74 crystals, none a known magnet or with a U, 83 quadrupole couplings lay typically 10% from the measured ones, but small ones can be far off, and in four salts with nearly degenerate d orbitals Fe's Mössbauer splittings were mostly 1.6 to 3 times too large."}, "notes": ["The gradients are for atoms at rest. Vzz is the tensor's principal value of largest size. A coupling is the size of eQVzz/h, for the isotope's tabulated quadrupole moment Q (Stone, IAEA, INDC(NDS)-0833, 2021). A site's number counts its element's sites in the structure's order.", "Spin–orbit coupling is left out, which can move the gradients at and beside Ta. In our tests it moved some heavy elements' by next to nothing, and Bi's in Bi₂Se₃ by over half.", "The gradients are those of the magnetic state, whose order, uneven filling of the orbitals or slight distortion can give a site a gradient or an asymmetry that the structure's symmetry forbids. Where it makes a site's atoms differ, the largest is given. An NQR line leaves out the hyperfine field of that order, which would split it.", "The remaining notes are on the crystal's structure and ground state.", "r²SCAN can give a metal moments that are too large, or that the real one lacks, and can choose the wrong order."], "caution": "Some of these results are doubtful; see the notes after them.", "values": {"sites": {"Ta": {"Vzz_1e21_V_per_m2": 11.2, "asymmetry": 0.39, "isotope": "181Ta", "quadrupole_coupling_size_MHz": 861, "highest_NQR_line_MHz": 182}, "V": {"Vzz_1e21_V_per_m2": 2.51, "asymmetry": 0.53, "Vzz_axis": "along c", "isotope": "51V", "quadrupole_coupling_size_MHz": 3.16, "highest_NQR_line_MHz": 0.657}, "Si1": {"Vzz_1e21_V_per_m2": -1.25, "asymmetry": 0.0}, "Si2": {"Vzz_1e21_V_per_m2": 1.59, "asymmetry": 0.0}}}, "structure": {"cell": {"a": 6.69, "c": 3.406}, "sites": [["Ta", "3f", 0.4074, 0, 0], ["V", "3g", 0.7456, 0, 0.5], ["Si", "1a", 0, 0, 0], ["Si", "2d", "1/3", "2/3", 0.5]], "relaxed_in": "r²SCAN", "starting_structure": "a calculated one from the Alexandria database"}, "ground_state": {"method": "r²SCAN", "program": "dft", "energy_above_hull_meV_per_atom": 58, "magnetic_order": "ferromagnetic"}, "notes_on_the_results": {"notes": ["By Löwdin's projections, V's d orbitals hold 4.01 electrons, and dxy + dx²−y² − (dxz + dyz)/2 − dz² is +0.04, with z along the axis of Vzz. These counts move charge from anions to cations, so they compare only between sites with like neighbours, and to about 0.03 electron. A positive imbalance makes Vzz more positive, but uneven p orbitals, which aren't counted, often outweigh it.", "At Ta, Si1 and Si2, a coarser mesh of k-points may change the gradient by up to a quarter, or by 0.04 × 10²¹ V/m² where it is small.", "The remaining notes are on the crystal's structure and ground state.", "The crystal lies 58 meV per atom above another structure of this formula, one from Alexandria in space group Pnma."]}, "run_times": {"this_property": ["r²SCAN single point with electric field gradients, 2 runs (9 atoms, spin-polarised): 45 s (1,900 k-points) and 80 s (3,456 k-points) on 16 vCPUs (AMD EPYC).", "r²SCAN single point (9 atoms, 960 k-points, spin-polarised): 77 s on 4 vCPUs (AMD EPYC).", "Together these used 38 vCPU-minutes."]}}